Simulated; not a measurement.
{"formula": "C17H13NO4", "space_group": "P2_1", "property": "spin–orbit splittings at the band edges", "method": {"name": "r²SCAN with spin–orbit coupling", "program": "dft", "known_error": "In our tests on 11 semiconductors with no atom heavier than tellurium, r²SCAN's split-off energies were typically 5% under the measured ones (in Carrier and Wei, arXiv:cond-mat/0403409), while its gaps are usually too narrow, and its spin splittings have had only one test against measurement (Sakano et al., arXiv:1205.3005)."}, "notes": ["The bands, and so the gap, were made self-consistent with spin–orbit coupling, with no atom moved.", "Coordinates of k are in the reciprocal axes of the conventional cell.", "The remaining notes are on the crystal's structure and ground state.", "In a crystal of molecules, the gap in r²SCAN+rVV10 was typically 35 to 45% narrower than by G₀W₀ in our tests."], "structure": {"cell": {"a": 5.729, "b": 7.771, "c": 14.773, "beta": 93.73}, "sites": [["C", "2a", 0.0329, 0, 0.108], ["C", "2a", 0.0358, 0.0113, 0.0147], ["C", "2a", 0.0462, 0.4709, 0.3114], ["C", "2a", 0.0524, 0.9917, 0.3118], ["C", "2a", 0.075, 0.9914, 0.4054], ["C", "2a", 0.2122, 0.0763, 0.1636], ["C", "2a", 0.2163, 0.0962, 0.973], ["C", "2a", 0.2214, 0.0724, 0.2615], ["C", "2a", 0.2465, 0.5667, 0.3571], ["C", "2a", 0.2647, 0.072, 0.4526], ["C", "2a", 0.3961, 0.1702, 0.0256], ["C", "2a", 0.395, 0.1618, 0.1208], ["C", "2a", 0.4153, 0.6588, 0.3212], ["C", "2a", 0.4109, 0.1536, 0.3103], ["C", "2a", 0.4323, 0.1541, 0.4054], ["C", "2a", 0.4246, 0.7409, 0.8248], ["C", "2a", 0.4616, 0.6951, 0.225], ["H", "2a", 0.0533, 0.4252, 0.5564], ["H", "2a", 0.0947, 0.4262, 0.7227], ["H", "2a", 0.1054, 0.4531, 0.0271], ["H", "2a", 0.1082, 0.4313, 0.8625], ["H", "2a", 0.2132, 0.1057, 0.8998], ["H", "2a", 0.1985, 0.547, 0.1862], ["H", "2a", 0.2462, 0.5618, 0.4305], ["H", "2a", 0.277, 0.067, 0.5259], ["H", "2a", 0.2821, 0.8101, 0.8531], ["H", "2a", 0.2843, 0.8032, 0.6971], ["H", "2a", 0.4193, 0.7194, 0.5605], ["H", "2a", 0.4624, 0.7355, 1.0056], ["H", "2a", 0.5409, 0.7243, 0.3674], ["O", "2a", 0.0269, 0.4557, 0.2256], ["O", "2a", 0.0973, 0.9078, 0.6371], ["O", "2a", 0.333, 0.6222, 0.1595], ["O", "2a", 0.3786, 0.2935, 0.7905], ["N", "2a", 0.4205, 0.7362, 0.7361]], "relaxed_in": "r²SCAN+rVV10", "starting_structure": "a measured one from the Crystallography Open Database"}, "values": {"r²SCAN_gap_without_the_coupling_eV": 2.89, "r²SCAN_gap_with_the_coupling_eV": 2.89, "valence_top_at": "near k = (0.42, 0, 0.25)", "conduction_bottom_at": "near k = (0, 0.41, 0.16)", "valence_spin_splitting_meV": 0, "valence_spin_splitting_coefficient_α_eV_Å": "under 0.05", "conduction_spin_splitting_meV": 0}, "ground_state": {"method": "r²SCAN+rVV10", "program": "dft", "energy_above_hull_meV_per_atom": 190, "magnetic_order": "none"}, "notes_on_the_results": {"notes": ["Without the coupling, neither edge is a threefold level that lies clear of the other bands, so no split-off energy is given.", "Spins at the valence edge: the band's two branches lie within 1 meV of each other. Near the zone-boundary point k = (0.5, 0, 0) they have no splitting that is linear in k, or one with a coefficient under 0.05 eV Å.", "Spins at the conduction edge: the band's two branches lie within 1 meV of each other. The edge lies 0.098 Å⁻¹ from the zone-boundary point k = (0, 0.5, 0), where time reversal makes them meet, and 1.2 meV lower than the band there. That is more than the splitting, so the edge has been moved by something else, and no linear coefficient describes it.", "The remaining notes are on the crystal's structure and ground state.", "Its volume ends 5% smaller than in the measured structure from which it began. The calculation leaves out thermal and zero-point expansion."]}, "run_times": {"this_property": ["r²SCAN single point, 2 runs (70 atoms): 10 s (16 k-points) and 25 s (60 k-points) on 16 vCPUs (AMD EPYC).", "r²SCAN single point with band energies, 2 runs (70 atoms, 16 k-points): 32 s (bands at 57 k-points) and 62 s (bands at 41 k-points) on 16 vCPUs.", "r²SCAN+SOC single point with band energies (70 atoms, 16 k-points, with a search for the band edges over many further k-points): 2.3 min on 16 vCPUs (AMD EPYC).", "Together these used 71 vCPU-minutes."]}}